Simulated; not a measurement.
{"conductor": "Cu (fcc)", "boundary": "Σ7 (321)[-111] symmetric tilt boundary", "disorientation_deg": 38.2, "guest": "Zn", "series": ["The resistance that guests add to the Σ7 (321)[-111] symmetric tilt boundary of Cu (fcc)", "The resistance that Zn adds to conductors' grain boundaries"], "method": "Landauer transmission at zero bias between two semi-infinite perfect crystals, from plane-wave PAW DFT in our DFT code, in r²SCAN, PBEsol and LAK (the meta-GGA of Lebeda, Aschebrock and Kümmel), all on one structure. The junction's potential comes from a slab of 99 atoms, with about 15 Å or more of each crystal, k-points that span 38 Å or more, a Gaussian smearing of 0.1 eV and no search for lower electronic states. Each crystal's potential comes from a bulk run of its own. The plane waves fade out smoothly around 450 eV in r²SCAN, 360 eV in PBEsol and 570 eV in LAK. The conductance per area, G, is averaged over the electrons' energies at 300 K, with the atoms at rest, and is summed over 1,448 inequivalent k-points in r²SCAN, which the program refined. With G₁ and G₂ the perfect crystals' ballistic conductances, the specific resistance is 1/G − (1/G₁ + 1/G₂)/2, a formula that takes the arriving electrons' directions to be randomised. 1 fΩ m² is 10⁻¹⁵ Ω m². Those sizes and methods are of the cell with 4.18 guests per nm². The clean boundary has the same cutoffs, in its own repeat.", "structure_found_by": "The clean boundary is flat, ordered and at 0 K. 1,609 trials on interatomic potentials, ranked by the learned potential PET-MAD, proposed its forms. r²SCAN relaxed the best in a periodic bicrystal, whose boundaries are about 12 Å apart, and this is the lowest that ended soundly, or the simplest that ties with it. It was then set between two perfect crystals at r²SCAN's lattice, which were held at the offset of that bicrystal's grains, and r²SCAN relaxed the 18 Å between them again, in a slab with about 7 Å or more of each. At 1.05 guests per nm², a learned potential proposed the guest's sites, r²SCAN relaxed 9 of them, and the lowest sound one was taken. Each denser cell starts from that site in a smaller repeat, with no new search, so it needn't be the lowest form at its coverage, and whether it would form wasn't calculated. Every cell was relaxed as a bicrystal with guests at one of its two boundaries, whose grains could part and slide, and then between perfect crystals as the clean one was. The guests are an ordered array, and not a random one. The dilute guest had no moment over 0.1 μB, so no cell has spin.", "tests": "On 15 ordered grain boundaries in 11 conductors, 25 Å of each crystal in the slab changed the resistance by at most 0.5%. Relaxing a region about 10 Å thicker around each of those boundaries changed its resistance by at most 2%. As a second code, SIESTA with TBtrans repeated 200 of our smaller ordered boundaries in PBEsol, on the same structures and by the same formula. Of those, 95 had a guest, and 183 were drawn at random. It gave no result on 2 more. Our DFT code's whole resistance differed from SIESTA's by a median 1.3%, and by at most 20%. In seven null tests, in which the guest was the host's own atom in a shaken supercell, the resistance came within 1.5% of the clean boundary's, and our margin for a real change is twice that. Without the refined run, what the guests add in the main method moved by a median 0.2% of the clean boundary's resistance, and by at most 3%, in 51 cells of 19 cases. A null test at copper's coherent twin was then 3.6% off, so without that run the margin is 7% at a boundary that reflects under a tenth.", "lab_check": "We found no usable measurement of what a known amount of an impurity adds to a boundary's resistance. On elemental metals' clean boundaries this method missed its lab check, as in earlier studies, since real polycrystals resisted up to several times as much.", "the_dilute_site": {"about": "In r²SCAN, PBEsol and RPBE, on r²SCAN's structures, scaled to each method's lattice, at a fixed length and at 0 K. A negative energy favours the boundary over the guest's lowest site in the bulk. In 20 tests, twice the area moved such an energy by about 0.04 eV on average (3 to 6% of the mean size), and by 0.2 eV at most. The lab check above isn't of these energies.", "sort": "in place of Cu", "distance_from_the_boundary's_plane_A": 0.74, "segregation_energy_eV": {"r²SCAN": -0.13, "PBEsol": -0.15, "RPBE": -0.13}}, "by_coverage": [{"guests_per_nm2": 1.05, "guests'_spacing_along_their_rows_and_between_those_A": [9.1, 10.4], "doubts": ["Some of these results are doubtful; see the notes after them."], "results": {"r²SCAN": {"specific_resistance_fOhm_m2": 0.146, "conductance_per_fOhm_m2": 0.9811, "perfect_crystal's_ballistic_conductance_per_fOhm_m2": 1.14, "percent_of_channels_reflected": 14.3, "program's_estimate_of_the_k_sum's_error_in_the_conductance_percent": 0.4}, "PBEsol": {"specific_resistance_fOhm_m2": 0.144, "conductance_per_fOhm_m2": 0.9834, "perfect_crystal's_ballistic_conductance_per_fOhm_m2": 1.15, "percent_of_channels_reflected": 14.2, "program's_estimate_of_the_k_sum's_error_in_the_conductance_percent": 0.4}, "LAK": {"specific_resistance_fOhm_m2": 0.151, "conductance_per_fOhm_m2": 0.9741, "perfect_crystal's_ballistic_conductance_per_fOhm_m2": 1.14, "percent_of_channels_reflected": 14.7, "program's_estimate_of_the_k_sum's_error_in_the_conductance_percent": 0.4}}, "clean_boundary's_specific_resistance_fOhm_m2": {"r²SCAN": 0.157, "PBEsol": 0.155, "LAK": 0.162}, "added_resistance_fOhm_m2": {"r²SCAN": -0.011, "PBEsol": -0.011, "LAK": -0.011}, "added_as_percent_of_the_clean": {"r²SCAN": -7, "PBEsol": -7, "LAK": -7}, "agreement": "All 3 methods with a value have it lower the resistance, by 7%.", "in_r²SCAN": {"guest's_neighbours_within_1.25_times_its_shortest_bonds_A": {"Cu": [2.49, 2.57, 2.58, 2.59, 2.6, 2.61, 2.62, 2.69, 2.77, 2.81, 2.88, 2.9, 3.12]}, "widening_over_the_clean_boundary_A": 0.02, "grains'_slide_from_the_start_A": 0.04, "largest_change_in_a_distance_under_3.5_A_from_the_start_A": 0.03, "guest's_Bader_charge_e": 0.31}, "notes_on_the_results": {"doubts": ["In r²SCAN and PBEsol and LAK this cell or the clean one lacks the second, refined self-consistent run, so their difference is less sure."]}}, {"guests_per_nm2": 4.18, "guests'_spacing_along_their_rows_and_between_those_A": [4.4, 5.5], "doubts": ["Some of these results are doubtful; see the notes after them."], "results": {"r²SCAN": {"specific_resistance_fOhm_m2": 0.133, "conductance_per_fOhm_m2": 0.9934, "perfect_crystal's_ballistic_conductance_per_fOhm_m2": 1.14, "percent_of_channels_reflected": 13.2, "program's_estimate_of_the_k_sum's_error_in_the_conductance_percent": 0.4}, "PBEsol": {"specific_resistance_fOhm_m2": 0.13, "conductance_per_fOhm_m2": 0.997, "perfect_crystal's_ballistic_conductance_per_fOhm_m2": 1.15, "percent_of_channels_reflected": 13.0, "program's_estimate_of_the_k_sum's_error_in_the_conductance_percent": 0.4}, "LAK": {"specific_resistance_fOhm_m2": 0.139, "conductance_per_fOhm_m2": 0.9855, "perfect_crystal's_ballistic_conductance_per_fOhm_m2": 1.14, "percent_of_channels_reflected": 13.7, "program's_estimate_of_the_k_sum's_error_in_the_conductance_percent": 0.5}}, "clean_boundary's_specific_resistance_fOhm_m2": {"r²SCAN": 0.157, "PBEsol": 0.155, "LAK": 0.162}, "added_resistance_fOhm_m2": {"r²SCAN": -0.024, "PBEsol": -0.025, "LAK": -0.023}, "added_as_percent_of_the_clean": {"r²SCAN": -15, "PBEsol": -16, "LAK": -14}, "agreement": "All 3 methods with a value have it lower the resistance, by 14% to 16%.", "in_r²SCAN": {"guest's_neighbours_within_1.25_times_its_shortest_bonds_A": {"Cu": [2.5, 2.59, 2.59, 2.59, 2.6, 2.62, 2.64, 2.66, 2.68, 2.95, 3.04, 3.07, 3.11]}, "widening_over_the_clean_boundary_A": 0.07, "grains'_slide_from_the_start_A": 0.33, "largest_change_in_a_distance_under_3.5_A_from_the_start_A": 0.25, "guest's_Bader_charge_e": 0.32}, "notes_on_the_results": {"doubts": ["In r²SCAN and PBEsol and LAK this cell or the clean one lacks the second, refined self-consistent run, so their difference is less sure."]}}], "the_boundary": {"about": "In r²SCAN, for the clean boundary in the periodic bicrystal. A bond joins atoms within 3.05 Å. An atom is disturbed if its neighbours lie, as a root mean square, over a tenth of the shortest bond from their places in either grain.", "lattice_constants_A": [3.576, 3.576, 3.576], "energy_J_m2": 0.951, "excess_volume_A3_per_A2": 0.25, "repeat's_area_A2": 23.9, "the_boundary's_plane_is": "no mirror or glide plane", "disturbed_atoms_per_nm2": 41.8, "net_bonds_missing_per_nm2": 16.7, "shortest_distances_A": {"bicrystal": {"Cu–Cu": 2.31}, "bulk": {"Cu–Cu": 2.53}}}, "structure_at_4.18_guests_per_nm2": {"guest's_place_among_the_atoms_between_counted_from_0": 16, "repeat_in_the_plane_A": [[4.1288, 3.8621, 0.0], [-2.0644, 3.8621, 0.0]], "lower_crystal": {"fills_the_heights_below_A": 3.215, "vectors_A": [[-2.0644, 3.8621, 0.0], [-4.1288, -3.8621, 0.0], [0.0, -2.4828, 0.4778]], "atoms_A": [["Cu", -0.835, 3.982, 6.32]]}, "atoms_between_A": [["Cu", 1.228, 3.432, 3.452], ["Cu", -0.837, 4.809, 3.933], ["Cu", -0.84, 2.325, 4.412], ["Cu", 3.289, 3.711, 4.887], ["Cu", 1.224, 5.089, 5.376], ["Cu", 1.222, 2.605, 5.839], ["Cu", -0.84, 3.978, 6.318], ["Cu", 3.278, 5.362, 6.819], ["Cu", 1.222, 6.762, 7.273], ["Cu", 1.225, 4.252, 7.775], ["Cu", 1.207, 1.758, 8.211], ["Cu", -0.842, 3.143, 8.716], ["Cu", 3.261, 4.572, 9.285], ["Cu", 1.223, 5.965, 9.596], ["Cu", 1.225, 3.347, 10.151], ["Cu", -0.848, 4.76, 10.555], ["Zn", -0.633, 2.405, 11.691], ["Cu", 3.306, 3.688, 11.747], ["Cu", 1.285, 5.098, 11.767], ["Cu", -0.89, 4.739, 12.942], ["Cu", 1.16, 3.322, 13.341], ["Cu", 1.15, 5.961, 13.923], ["Cu", 3.194, 4.57, 14.197], ["Cu", -0.914, 3.135, 14.789], ["Cu", 1.131, 1.746, 15.289], ["Cu", 1.153, 4.241, 15.72], ["Cu", 1.148, 6.754, 16.233], ["Cu", 3.203, 5.349, 16.68], ["Cu", -0.913, 3.966, 17.187], ["Cu", 1.147, 2.592, 17.659], ["Cu", 1.149, 5.075, 18.122], ["Cu", 3.212, 3.699, 18.618], ["Cu", -0.916, 2.311, 19.09], ["Cu", -0.915, 4.797, 19.57], ["Cu", 1.149, 3.419, 20.048], ["Cu", 1.149, 5.898, 20.52], ["Cu", 3.215, 4.519, 21.009]], "upper_crystal": {"fills_the_heights_above_A": 21.244, "vectors_A": [[2.0644, -3.8621, 0.0], [4.1288, 3.8621, 0.0], [0.0, 2.4828, 0.4778]], "atoms_A": [["Cu", 3.215, 3.69, 18.616]]}}, "run_times": ["r²SCAN relaxation between two leads, in our DFT code (67 atoms): 10 s on one H200.", "r²SCAN relaxation of a bicrystal and its third vector, in our DFT code, 2 runs (200 atoms): 150 to 343 s each on 32 vCPUs (Intel Xeon).", "r²SCAN relaxation between two leads, in our DFT code, 2 runs (67 to 268 atoms): 174 to 1,189 s each on 32 vCPUs (Intel Xeon).", "r²SCAN transmission in our DFT code, 2 runs (99 to 396 atoms): 106 to 743 s each on one H100.", "PBEsol transmission in our DFT code (396 atoms): 738 s on one H100.", "LAK transmission in our DFT code, 2 runs (99 to 396 atoms): 151 to 924 s each on one H100.", "PBEsol transmission in our DFT code, 2 runs (99 atoms): 1,088 to 2,897 s each on 32 vCPUs (AMD EPYC, Intel Xeon).", "r²SCAN relaxation of a bicrystal and its third vector, in our DFT code, 2 runs (50 atoms): 54 to 174 s each on 16 vCPUs (Intel Xeon, Intel Xeon 6975P-C).", "r²SCAN transmission in our DFT code (99 atoms): 1,200 s on 32 vCPUs (AMD EPYC).", "LAK transmission in our DFT code (99 atoms): 2,268 s on 32 vCPUs (Intel Xeon)."]}